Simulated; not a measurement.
{"formula": "Ba2Cu2CrF12", "space_group": "P-1", "property": "infrared spectrum", "method": {"name": "PBEsol+U (U = 2.8 eV on Cr and 7 eV on Cu), from the harmonic vibrations at Γ and the Born charges", "program": "dft", "known_error": "In our tests of r²SCAN on 200 measured infrared and Raman lines of 41 crystals, half of the frequencies were within 1.6% and nine in ten within 7%, soft ones worst, but no intensity was compared with a measurement; none of those tests was on a magnet or was in PBEsol+U."}, "notes": ["By symmetry, the optical modes are 24Ag, seen in Raman spectra alone; and 24Au, seen in infrared spectra alone.", "Only a few kinds of bond are examined in naming a mode's motion, so it may also stretch others.", "The lines are at their harmonic, transverse frequencies. Stability away from Γ wasn't calculated. Intensities are areas, averaged over directions and for a mole of the formula as it's written. A relative one has the largest as 100, and is null where symmetry forbids the line. Only the main shares of the kinetic energy are given.", "The remaining notes are on the crystal's structure and ground state.", "r²SCAN+U can choose the wrong magnetic order, or give one to a crystal that really has none."], "caution": "Some of these results are doubtful; see the notes after them.", "structure": {"cell": {"a": 5.265, "b": 6.891, "c": 7.348, "alpha": 64.54, "beta": 70.34, "gamma": 73.69}, "sites": [["Ba", "2i", 0.2065, 0.2952, 0.2677], ["Cu", "2i", 0.4455, 0.7242, 0.3312], ["Cr", "1a", 0, 0, 0], ["F", "2i", 0.04, 0.7177, 0.0052], ["F", "2i", 0.0936, 0.8909, 0.2602], ["F", "2i", 0.2524, 0.4677, 0.5422], ["F", "2i", 0.3284, 0.8466, 0.5342], ["F", "2i", 0.3723, 0.0158, 0.8531], ["F", "2i", 0.4717, 0.4032, 0.8623]], "relaxed_in": "r²SCAN+U (U = 1 eV on Cr)", "starting_structure": "a guess, made by putting other elements into another crystal's structure, and relaxing or resizing it with learned potentials"}, "values": {"infrared_active_lines": 24, "strongest_line_cm-1": 598, "its_intensity_km_per_mol": 690, "total_intensity_km_per_mol": 4656, "highest_polar_longitudinal_frequency_cm-1": 668, "lines": [{"frequency_cm-1": 63, "symmetry": "Au", "relative_intensity": 20, "raman_active": false, "kinetic_energy": "Ba 54%, F 29%"}, {"frequency_cm-1": 65, "symmetry": "Ag", "relative_intensity": null, "raman_active": true, "kinetic_energy": "Ba 74%, F 23%"}, {"frequency_cm-1": 77, "symmetry": "Ag", "relative_intensity": null, "raman_active": true, "kinetic_energy": "Ba 64%, F 29%"}, {"frequency_cm-1": 83, "symmetry": "Ag", "relative_intensity": null, "raman_active": true, "kinetic_energy": "Ba 75%, F 19%"}, {"frequency_cm-1": 84, "symmetry": "Au", "relative_intensity": 31, "raman_active": false, "kinetic_energy": "Ba 55%, F 31%"}, {"frequency_cm-1": 95, "symmetry": "Ag", "relative_intensity": null, "raman_active": true, "kinetic_energy": "Ba 49%, F 38%"}, {"frequency_cm-1": 96, "symmetry": "Au", "relative_intensity": 14, "raman_active": false, "kinetic_energy": "F 55%, Ba 30%"}, {"frequency_cm-1": 120, "symmetry": "Ag", "relative_intensity": null, "raman_active": true, "kinetic_energy": "Cu 48%, F 45%"}, {"frequency_cm-1": 128, "symmetry": "Au", "relative_intensity": 1, "raman_active": false, "kinetic_energy": "F 65%, Cu 24%"}, {"frequency_cm-1": 128, "symmetry": "Ag", "relative_intensity": null, "raman_active": true, "kinetic_energy": "F 93%"}, {"frequency_cm-1": 134, "symmetry": "Au", "relative_intensity": 23, "raman_active": false, "kinetic_energy": "F 40%, Ba 29%, Cu 28%"}, {"frequency_cm-1": 139, "symmetry": "Ag", "relative_intensity": null, "raman_active": true, "kinetic_energy": "F 88%"}, {"frequency_cm-1": 146, "symmetry": "Ag", "relative_intensity": null, "raman_active": true, "kinetic_energy": "F 63%, Cu 30%"}, {"frequency_cm-1": 146, "symmetry": "Au", "relative_intensity": 1, "raman_active": false, "kinetic_energy": "F 63%, Cu 25%"}, {"frequency_cm-1": 159, "symmetry": "Ag", "relative_intensity": null, "raman_active": true, "kinetic_energy": "F 66%, Cu 32%"}, {"frequency_cm-1": 160, "symmetry": "Au", "relative_intensity": 6, "raman_active": false, "kinetic_energy": "F 76%, Cu 18%"}, {"frequency_cm-1": 165, "symmetry": "Ag", "relative_intensity": null, "raman_active": true, "kinetic_energy": "F 57%, Cu 36%"}, {"frequency_cm-1": 179, "symmetry": "Au", "relative_intensity": 12, "raman_active": false, "kinetic_energy": "F 73%"}, {"frequency_cm-1": 195, "symmetry": "Ag", "relative_intensity": null, "raman_active": true, "kinetic_energy": "F 97%"}, {"frequency_cm-1": 195, "symmetry": "Au", "relative_intensity": 30, "raman_active": false, "kinetic_energy": "F 88%"}, {"frequency_cm-1": 206, "symmetry": "Ag", "relative_intensity": null, "raman_active": true, "kinetic_energy": "F 81%, Cu 18%", "motion": "stretches Cu–F"}, {"frequency_cm-1": 206, "symmetry": "Au", "relative_intensity": 25, "raman_active": false, "kinetic_energy": "F 91%"}, {"frequency_cm-1": 211, "symmetry": "Au", "relative_intensity": 18, "raman_active": false, "kinetic_energy": "F 85%"}, {"frequency_cm-1": 214, "symmetry": "Au", "relative_intensity": 6, "raman_active": false, "kinetic_energy": "F 90%"}, {"frequency_cm-1": 236, "symmetry": "Ag", "relative_intensity": null, "raman_active": true, "kinetic_energy": "F 87%"}, {"frequency_cm-1": 244, "symmetry": "Au", "relative_intensity": 6, "raman_active": false, "kinetic_energy": "F 97%"}, {"frequency_cm-1": 246, "symmetry": "Ag", "relative_intensity": null, "raman_active": true, "kinetic_energy": "F 96%"}, {"frequency_cm-1": 249, "symmetry": "Au", "relative_intensity": 22, "raman_active": false, "kinetic_energy": "F 83%"}, {"frequency_cm-1": 262, "symmetry": "Ag", "relative_intensity": null, "raman_active": true, "kinetic_energy": "F 87%"}, {"frequency_cm-1": 271, "symmetry": "Ag", "relative_intensity": null, "raman_active": true, "kinetic_energy": "F 88%"}, {"frequency_cm-1": 287, "symmetry": "Au", "relative_intensity": 10, "raman_active": false, "kinetic_energy": "F 92%"}, {"frequency_cm-1": 304, "symmetry": "Ag", "relative_intensity": null, "raman_active": true, "kinetic_energy": "F 97%"}, {"frequency_cm-1": 306, "symmetry": "Au", "relative_intensity": 5, "raman_active": false, "kinetic_energy": "F 78%, Cr 16%"}, {"frequency_cm-1": 324, "symmetry": "Ag", "relative_intensity": null, "raman_active": true, "kinetic_energy": "F 100%"}, {"frequency_cm-1": 328, "symmetry": "Au", "relative_intensity": 1, "raman_active": false, "kinetic_energy": "F 81%, Cr 18%"}, {"frequency_cm-1": 336, "symmetry": "Au", "relative_intensity": 9, "raman_active": false, "kinetic_energy": "F 88%"}, {"frequency_cm-1": 387, "symmetry": "Au", "relative_intensity": 33, "raman_active": false, "kinetic_energy": "F 67%, Cu 22%", "motion": "stretches Cu–F"}, {"frequency_cm-1": 394, "symmetry": "Ag", "relative_intensity": null, "raman_active": true, "kinetic_energy": "F 85%", "motion": "stretches Cu–F"}, {"frequency_cm-1": 430, "symmetry": "Au", "relative_intensity": 31, "raman_active": false, "kinetic_energy": "F 91%", "motion": "stretches Cu–F"}, {"frequency_cm-1": 455, "symmetry": "Ag", "relative_intensity": null, "raman_active": true, "kinetic_energy": "F 95%", "motion": "stretches Cu–F"}, {"frequency_cm-1": 488, "symmetry": "Au", "relative_intensity": 84, "raman_active": false, "kinetic_energy": "F 65%, Cu 35%", "motion": "stretches Cu–F"}, {"frequency_cm-1": 489, "symmetry": "Ag", "relative_intensity": null, "raman_active": true, "kinetic_energy": "F 97%", "motion": "stretches Cr–F"}, {"frequency_cm-1": 498, "symmetry": "Ag", "relative_intensity": null, "raman_active": true, "kinetic_energy": "F 76%, Cu 24%", "motion": "stretches Cu–F"}, {"frequency_cm-1": 517, "symmetry": "Ag", "relative_intensity": null, "raman_active": true, "kinetic_energy": "F 92%"}, {"frequency_cm-1": 547, "symmetry": "Au", "relative_intensity": 93, "raman_active": false, "kinetic_energy": "F 58%, Cr 42%", "motion": "stretches Cr–F"}, {"frequency_cm-1": 598, "symmetry": "Ag", "relative_intensity": null, "raman_active": true, "kinetic_energy": "F 100%", "motion": "stretches Cr–F"}, {"frequency_cm-1": 598, "symmetry": "Au", "relative_intensity": 100, "raman_active": false, "kinetic_energy": "F 60%, Cr 40%", "motion": "stretches Cr–F"}, {"frequency_cm-1": 621, "symmetry": "Au", "relative_intensity": 91, "raman_active": false, "kinetic_energy": "F 54%, Cr 45%", "motion": "stretches Cr–F"}]}, "ground_state": {"method": "r²SCAN+U", "program": "dft", "energy_above_hull_meV_per_atom": 0, "magnetic_order": "antiferromagnetic"}, "notes_on_the_results": {"notes": ["For one entry of the Born tensor of the site F3, PBEsol+U, on its own structure, gives −1.13 e and HSE06 gives 5.91 e. So large a difference is rare in our runs, and either calculation's Born charges may be far off, as may any figure that rests on them.", "In r²SCAN+U the gap is under 0.3 eV, so the crystal was relaxed again in PBEsol+U, with a U of 2.8 eV on Cr and 7 eV on Cu. These results are for that crystal, and the structure that is given is the one from which it began. The new cell is 1.0% larger, and its gap on the k-mesh is 1.20 eV.", "The second strongest line, at 547 cm⁻¹, is 93% as strong as the strongest, so a small error could make them change places.", "The Born charges, as means over directions and each element's atoms, are 2.83 for Ba, 2.08 for Cu, 4.06 for Cr and −1.16 for F. A line's dipole needn't follow from the mean Born charges, since their principal values run from −2.27 to −0.50 for F.", "The remaining notes are on the crystal's structure and ground state.", "The crystal has moments on Cu, which has no U, and in our tests on such compounds so narrow a gap in r²SCAN+U was typically a seventh of HSE06's."]}, "run_times": {"this_property": ["PBEsol+U single point, 3 runs (34 atoms, spin-polarised): from 10 s (20 k-points) to 19 s (96 k-points) on 16 vCPUs, summing to 45 s.", "PBEsol+U search for the lowest filling of the orbitals (34 atoms, 6 k-points, spin-polarised, light settings): 3.7 min on 4 vCPUs (Intel Xeon).", "PBEsol+U relaxation (34 atoms, 96 k-points, spin-polarised, 10 steps): 2.5 min on 16 vCPUs (Intel Xeon).", "PBEsol+U single point with band energies, 2 runs (34 atoms, 96 k-points, spin-polarised): 27 s (bands at 61 k-points) and 2.1 min (bands at 110 k-points) on 16 vCPUs.", "PBEsol+U DFPT Γ-point phonons, permittivity and Born charges with their ground state (34 atoms, 48 k-points, further k-points of its own for the field's response, spin-polarised): 4.2 min on 16 vCPUs (AMD EPYC).", "Together these used 2.9 vCPU-hours."]}}